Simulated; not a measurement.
{"formula": "Y4N2Te2S", "space_group": "C2/m", "property": "refractive index and optical absorption", "method": {"name": "r²SCAN by independent particles, moved to HSE06's gap, without excitons, local fields, phonons or spin–orbit coupling", "program": "dft", "known_error": "In our tests on 54 crystals with direct gaps over 1.2 eV, it missed the refractive index measured below the gap by 3% on average, while Abbe numbers were about a quarter too high, and absorption near the edge was often only half the measured."}, "notes": ["If p, d or f levels of Te form a band edge, spin–orbit coupling mixes them, which can brighten a weak or forbidden transition, though not one that parity forbids, and can shrink the spread between polarisations.", "The onsets share the error of HSE06's gap. In our tests on 150 semiconductors to which it gave 1 to 4 eV, HSE06 missed the measured gap by 0.3 eV on average, and was up to about 1 eV too narrow in ionic ones.", "Coordinates of k are in the reciprocal axes of the conventional cell."], "caution": "Some of these results are doubtful; see the notes after them.", "values": {"refractive_index_at_long_wavelengths": 2.83, "electronic_permittivity": 8.01, "refractive_index_at_589_nm": 2.83, "refractive_index_at_589_nm_by_polarisation": {"along b": 2.42, "nearly perpendicular to the ab plane": 2.93, "at 6° from a": 3.11}, "birefringence_at_long_wavelengths": 0.249, "birefringence_at_589_nm": 0.689, "abbe_number": null, "onset_of_direct_absorption_at_1_per_μm_eV": 1.11, "onset_above_band_gap_eV": 0.09, "onset_of_direct_absorption_at_10_per_μm_eV": 3.02, "direct_absorption_at_589_nm_per_μm": 4.6, "efficiency_of_an_ideal_solar_cell_0.5_μm_thick_by_direct_absorption_percent": 28.6}, "structure": {"cell": {"a": 15.262, "b": 3.979, "c": 7.216, "beta": 106.86}, "sites": [["Y", "4i", 0.2095, 0, 0.1488], ["Y", "4i", 0.454, 0, 0.2244], ["N", "4i", 0.3257, 0, 0.0124], ["Te", "4i", 0.1324, 0, 0.5354], ["S", "2a", 0, 0, 0]], "relaxed_in": "r²SCAN", "starting_structure": "a calculated one from the Alexandria database"}, "ground_state": {"method": "r²SCAN", "program": "dft", "energy_above_hull_meV_per_atom": 37, "magnetic_order": "none"}, "notes_on_the_results": {"notes": ["Every transition is moved up by 0.37 eV, which makes the least direct gap 1.11 eV, as in HSE06. The band gap in HSE06 is 1.02 eV, and without phonons nothing is absorbed between the two.", "The transition across r²SCAN's least direct gap, at a point near k = (0.59, 0, 0.36), is weak: its Kane energy 2|p|²/m is 0.48 eV, as a mean over polarisations. The first transition at that point whose mean Kane energy is 1 eV or more lies 2.23 eV higher.", "Some polarisation reaches 1 per μm at 1.11 eV, and at 1.93 eV all of them do, a spread of 0.82 eV. The first polarisation lies along b and the last at 42° from c, 90° apart.", "Up to 8 eV, the mean ε₂, smoothed by 0.1 eV, has peaks of 1.7 at 1.2 eV, 2.0 at 1.8 eV and 11 at 4.9 eV.", "Light of 589 nm lies above the direct gap, so the index there is the real part of a complex one, which we haven't tested and which can change fast with the wavelength. The mean index rises by 0.2429 from 656 to 486 nm, for an Abbe number of 7.6, which doesn't count, since the crystal absorbs at or near those wavelengths.", "Sunlight (AM1.5G) offers 47.1 mA/cm² above the band gap of 1.02 eV, of which a film 500 nm thick on a mirror, with no reflection at its front, absorbs 42.7 by direct transitions. With only the radiative loss of a perfect absorber with that gap, a film's efficiency would be 28.6%.", "The remaining notes are on the crystal's structure and ground state.", "Without spin–orbit coupling, a narrow gap in r²SCAN of a compound of Sb, Te, Hg or Tl can be too wide as well as too narrow."]}, "run_times": {"this_property": ["HSE06 single point with band energies (9 atoms, 80 k-points, bands at 7 k-points): 22 s on 16 vCPUs (AMD EPYC).", "r²SCAN single point with independent-particle optics (9 atoms, 160 k-points, 80-point k-mesh for the optics, 106 bands, k·p interpolation between the k-points): 77 s on 4 vCPUs (AMD EPYC).", "r²SCAN single point with independent-particle optics (9 atoms, 160 k-points, 1 k-point for the optics, 34 empty bands): 22 s on 4 vCPUs (AMD EPYC).", "Together these used 12 vCPU-minutes."]}}